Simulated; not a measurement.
{"formula": "BaNiGe", "space_group": "C2/m", "property": "optical response and colour of a metal", "method": {"name": "r²SCAN", "program": "dft", "known_error": "In our tests on 21 metals, its reflectance near 633 nm missed the measured one by 4 percentage points in the median, but by 19 to 28 in copper, TiN and AuAl₂, and in an earlier test by 38 in VN."}, "notes": ["The spectrum is that of independent particles, without local fields or spin–orbit coupling. The free electrons' damping isn't calculated, but taken as 0.1 eV. The transitions between bands are smeared by 0.1 eV, and their lifetimes, which would smooth peaks and dips, are left out.", "A reflectance is a flat surface's at normal incidence, and the colour is that of its mirror reflection in daylight. They and ε are means over polarisations. The film is free-standing and has that mean ε, and the sunlight is AM1.5G. The sphere is far smaller than the wavelength, and a value for a range is a mean over photon energy.", "The lowest plasmon is taken as the first energy at which ε₁ rises through zero with an ε₂ under 2, or under 5 if that zero is sharp. The strongest peak of energy loss can lie far higher. Over 8 eV ε₁ often grazes zero, so the plasmon can be many eV wide, and another zero could have counted. Its energy hasn't been tested against measurement."], "values": {"unscreened_plasma_energy_of_free_electrons_eV": 2.63, "least_unscreened_plasma_energy_over_polarisations_eV": 1.89, "polarisation_of_plasmon_and_onset": "in the direction in which the crystal conducts best", "lowest_plasmon_eV": 10.61, "interband_onset_eV": null, "reflectance_percent": {"450 nm": 38, "550 nm": 38, "633 nm": 45, "650 nm": 46}, "permittivity_at_633_nm": {"ε1": 0.22, "ε2": 11}, "interband_ε2": {"0.5 eV": 41, "0.75 eV": 28, "1 eV": 22, "1.25 eV": 13, "1.5 eV": 12, "2 eV": 10, "3 eV": 7.9, "5 eV": 6.0}, "colour_CIELAB": {"L*": 69, "a*": 5, "b*": 3, "C*": 6}, "sunlight_absorbed_by_an_opaque_piece_percent": 54, "daylight_through_a_10_nm_film_percent": 45, "width_of_hyperbolic_range_eV": 0.01, "absorption_of_a_small_sphere_in_water_um2_per_um3": {"400 to 700 nm": 23, "700 to 1350 nm": 7.5}, "mean_interband_ε2_from_800_to_2500_nm": 22}, "structure": {"cell": {"a": 12.429, "b": 4.174, "c": 6.009, "beta": 103.55}, "sites": [["Ba", "4i", 0.1014, 0, 0.3056], ["Ni", "4i", 0.2097, 0, 0.8881], ["Ge", "4i", 0.3696, 0, 0.1834]], "relaxed_in": "r²SCAN", "starting_structure": "a calculated one from the Alexandria database"}, "ground_state": {"method": "r²SCAN", "program": "dft", "energy_above_hull_meV_per_atom": 0, "magnetic_order": "none"}, "notes_on_the_results": {"notes": ["The free electrons' plasma energy is 2.63 eV (3.2 along b, 2.6 nearly perpendicular to the bc plane and 1.9 at 6° from c). The plasmon is given for light polarised in the direction in which the crystal conducts best. That polarisation's ε₁ first rises through zero at 0.38 eV, but with an ε₂ of 77 that is too damped to count as a plasmon. The lowest zero that is sharp, or has little loss, is the plasmon at 10.61 eV.", "Up to 8 eV, the mean ε₂ of the transitions between bands has a local peak of 42 at 0.5 eV. For light polarised in the direction in which the crystal conducts best, the ε₂ of the transitions between bands is already over 1 at 0.3 eV, the lowest energy that is looked at, so no onset is given. A clear window, in which it stays under 1 just above the plasmon, is looked for only where the plasmon lies under 5 eV.", "At 633 nm, by axis, ε is −5.0 + 9.8i along b, 1.9 + 13i at 30° from a and 3.8 + 9.7i at 16° from c. Depending on the polarisation, the reflectance runs from 36 to 55%, a contrast of 19 points.", "The absorption of a small sphere of it in water has no strong, clear peak between 0.5 and 5 eV, but rises to 59 μm² per μm³ by 5 eV. The sphere's plasmon needs ε₁ near −3.5 and a small ε₂.", "From 0.38 eV to 2.94 eV, ε₁ is negative for one polarisation and positive for another, and that is the widest of several such stretches. But to count as hyperbolic it has to be larger in size than ε₂ in both, and no such range is 0.05 eV wide. Within that stretch it comes nearest at 1.27 eV, where ε is −19 + 18i along b and 11 + 11i at 26° from c."]}, "run_times": {"this_property": ["r²SCAN single point with independent-particle optics (6 atoms, 432 k-points, 106 bands, k·p interpolation between the k-points): 3.2 min on 4 vCPUs (Intel Xeon)."]}}